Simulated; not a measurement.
{"formula": "AuIn", "space_group": "Cmcm", "property": "plasma frequency and Fermi velocity", "method": {"name": "r²SCAN", "program": "The DFT code and BoltzTraP2 26.3.1", "known_error": "In our tests on 28 metals, its plasma frequencies missed the measured ones by 13% in the median and were mostly too high, most of all in the magnets Fe and FeSn, at 1.7 and 2.6 times the measured."}, "notes": ["BoltzTraP2 interpolated the bands from 968 irreducible k-points. The sums over the Fermi surface are at 300 K, without spin–orbit coupling. The plasma frequency is Drude's, unscreened. All electrons are taken to have one mean free path λ, which isn't calculated. Correlations that make electrons heavier are left out."], "structure": {"cell": {"a": 3.696, "b": 10.678, "c": 4.272}, "sites": [["Au", "4c", 0, 0.0911, 0.25], ["In", "4c", 0, 0.3535, 0.25]], "relaxed_in": "r²SCAN", "starting_structure": "a calculated one from the Open Quantum Materials Database"}, "values": {"plasma_frequency_eV": 7.58, "rms_fermi_velocity_1e5_m_per_s": 12.7, "resistivity_times_mean_free_path_1e-16_ohm_m2": 11.2, "lowest_plasma_frequency_eV": 7.07, "highest_plasma_frequency_eV": 8.25, "resistivity_times_mean_free_path_along_best_axis_1e-16_ohm_m2": 9.68, "resistivity_times_mean_free_path_along_worst_axis_1e-16_ohm_m2": 12.9}, "ground_state": {"method": "r²SCAN", "program": "dft", "energy_above_hull_meV_per_atom": 7, "magnetic_order": "none"}, "notes_on_the_results": {"notes": ["The plasma frequency is 8.25 eV along c, 7.37 along a and 7.07 along b, with a root mean square of 7.58. On their own k-mesh, these sums have 0.29 states per eV and atom at the Fermi level.", "The resistivity times λ is 9.68 × 10⁻¹⁶ Ω m² along c, 11.6 along a and 12.9 along b, with a harmonic mean of 11.2.", "The remaining notes are on the crystal's structure and ground state.", "The crystal lies 7 meV per atom above another structure of this formula, one from our own calculations in space group Cmcm too but with its atoms arranged differently."]}, "run_times": {"this_property": ["r²SCAN single point with band energies, 4 runs (4 atoms, 540 k-points): from 8 s (bands at 156 k-points) to 14 s (bands at 320 k-points) on 4 vCPUs (AMD EPYC), summing to 47 s.", "r²SCAN single point with band energies (4 atoms, 540 k-points, bands at 968 k-points): 8 s on 16 vCPUs (AMD EPYC).", "BoltzTraP2, band interpolation and Boltzmann transport, 3 runs (4 atoms, 4 bands): from 9 s (385 irreducible k-points) to 12 s (968 irreducible k-points) on 4 vCPUs (AMD EPYC), summing to 32 s.", "Together these used 7.4 vCPU-minutes."]}}